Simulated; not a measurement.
{"material": "amorphous Y₀.₇Ge₀.₃O₁.₆₅ on GaN", "family": "amorphous insulators on GaN and silicon carbide", "design": {"channel": "GaN", "host": "Y", "guest": "Ge", "share": 0.3, "nitrogen": 0}, "what": "one cell of amorphous Y₀.₇Ge₀.₃O₁.₆₅", "formula": "Y28Ge12O66", "method": "Quenched from the melt with the learned potential PET-MAD, which also gave the vibrations, and relaxed with its cell in r²SCAN (our DFT code). The gap with vibrations is from one snapshot, so its difference from the gap at rest is noisy. A gap is at Γ. It passes over one filled level for every 20 anions, and up to as many empty ones that are spread over fewer than ten atoms. The optical permittivity is from r²SCAN in VASP.", "check_against_measurements": {"summary": "Barriers for holes were compared with 18 photoemission values from three groups, mostly of simple oxides on GaN. A change of insulator within one group's values was 0.63 eV off, against 1.03 eV for predicting no change, but among the metal oxides alone it was hardly better than predicting no change. Barriers for electrons failed the same check (1.6 eV off, no better than no change), and oxynitrides, the interface's own dipole and the other properties are unchecked.", "properties": {"barrier for holes": {"bar": "missed, with an error in a change of 0.63 eV, where 0.5 was allowed and predicting no change gives 1.03", "least_change_taken_as_resolved": "0.65 eV"}}, "failed": {"barrier for electrons": "an error in a change of 1.63 eV, against a bar of 0.50 and 1.60 for predicting no change"}}, "known_limit": "Against 12 measured cases on GaN and SiC, ten of this method's conduction edges were within about 0.8 eV, as often high as low. MgO's was about 3 eV too low, and that of an oxide of Al and Ti 1.5 eV too high. So a change in the barrier for electrons between insulators was no better than predicting none.", "caveats": ["By our own rule, a cell is partly crystallised if its cations' strongest Bragg peak is over half a perfect crystal's. Glassy ones have 0.15 to 0.4 of it, and some lie between.", "The hybrid's gaps of these glasses can miss those of real films by about 2 eV either way. Silica's is 9.9 eV against a measured 8.9 (Afanas'ev and Stesmans, 2000), and MgO's barriers on GaN are 2.3 eV for holes and 0.1 for electrons, against a measured 1.2 and 2.8 (Supardan and colleagues, 2019)."], "quench_ps": 13.8, "partly_crystallised": false, "density_g_cm3": 4.546, "optical_permittivity_zz": 3.275, "gap_ev": {"r2scan": 3.945, "hse06": 4.996, "dielectric_dependent_pbe0": 6.261, "dielectric_dependent_pbe0_with_vibrations": 6.101}, "cations": {"Ge": {"anions_around": 4.0, "median_bond_angstrom": 1.754}, "Y": {"anions_around": 6.286, "median_bond_angstrom": 2.297}}, "largest_force_left_ev_angstrom": 0.041, "structure_from_learned_potential": {"lattice_angstrom": [[11.775, 0.0, 0.0], [0.0, 11.775, 0.0], [0.0, 0.0, 11.775]], "sites_fractional": [["O", 0.6716, 0.8444, 0.9906], ["Y", 0.3883, 0.4738, 0.6643], ["O", 0.263, 0.6498, 0.6514], ["O", 0.7476, 0.6132, 0.0086], ["Ge", 0.2923, 0.0421, 0.3537], ["Ge", 0.2317, 0.2721, 0.6301], ["Ge", 0.9433, 0.9967, 0.7331], ["Y", 0.3641, 0.5583, 0.2539], ["Y", 0.0937, 0.7625, 0.6917], ["Y", 0.6005, 0.0796, 0.2956], ["O", 0.2485, 0.2838, 0.0374], ["O", 0.7352, 0.5748, 0.7739], ["O", 0.9689, 0.9651, 0.2487], ["O", 0.6932, 0.4952, 0.3544], ["O", 0.3555, 0.8199, 0.5168], ["O", 0.9272, 0.7711, 0.0227], ["O", 0.7151, 0.7146, 0.2274], ["Y", 0.0164, 0.8822, 0.4192], ["O", 0.3124, 0.1295, 0.4698], ["O", 0.1112, 0.7476, 0.5096], ["O", 0.4979, 0.6266, 0.7057], ["O", 0.8408, 0.8218, 0.472], ["O", 0.6852, 0.9744, 0.5921], ["Y", 0.6531, 0.96, 0.7722], ["O", 0.763, 0.0034, 0.1397], ["O", 0.5525, 0.1494, 0.4727], ["O", 0.2037, 0.5372, 0.9341], ["O", 0.7391, 0.3273, 0.7795], ["O", 0.4545, 0.3963, 0.8172], ["O", 0.4862, 0.4282, 0.3195], ["O", 0.8685, 0.1136, 0.6843], ["O", 0.4101, 0.7576, 0.9701], ["Y", 0.7078, 0.1681, 0.571], ["Y", 0.8345, 0.3669, 0.3473], ["Y", 0.0791, 0.4731, 0.8135], ["Y", 0.1427, 0.2865, 0.2025], ["O", 0.5773, 0.14, 0.7088], ["O", 0.2589, 0.0613, 0.9418], ["O", 0.0611, 0.032, 0.8281], ["Y", 0.9522, 0.2783, 0.6454], ["O", 0.2212, 0.3917, 0.7272], ["Y", 0.478, 0.8095, 0.3727], ["Y", 0.4345, 0.2806, 0.421], ["O", 0.133, 0.8675, 0.9969], ["O", 0.9792, 0.2712, 0.282], ["O", 0.4449, 0.7401, 0.2002], ["O", 0.1793, 0.9462, 0.3483], ["Y", 0.5801, 0.258, 0.8488], ["Ge", 0.5701, 0.5131, 0.4349], ["O", 0.6719, 0.7746, 0.7467], ["Y", 0.1219, 0.1945, 0.9289], ["Y", 0.3977, 0.7709, 0.778], ["Ge", 0.8167, 0.4508, 0.7878], ["O", 0.9335, 0.5211, 0.3785], ["O", 0.895, 0.468, 0.9182], ["Y", 0.0761, 0.5866, 0.2918], ["Y", 0.8824, 0.1284, 0.2187], ["O", 0.4256, 0.9829, 0.3345], ["Y", 0.4319, 0.0627, 0.6157], ["O", 0.5312, 0.4183, 0.5427], ["O", 0.7766, 0.4153, 0.1388], ["Y", 0.1313, 0.983, 0.156], ["Y", 0.3889, 0.1321, 0.0933], ["O", 0.5362, 0.0159, 0.1196], ["O", 0.0105, 0.6692, 0.8223], ["O", 0.8206, 0.2981, 0.5159], ["Y", 0.3594, 0.426, 0.9734], ["Ge", 0.6549, 0.9876, 0.0376], ["O", 0.0267, 0.2965, 0.8208], ["O", 0.4783, 0.6266, 0.4069], ["Ge", 0.1799, 0.9508, 0.8851], ["O", 0.7165, 0.229, 0.2552], ["O", 0.966, 0.7409, 0.2983], ["Y", 0.5936, 0.6832, 0.0868], ["Ge", 0.34, 0.7911, 0.0998], ["Y", 0.8514, 0.83, 0.1698], ["Ge", 0.8488, 0.5135, 0.0582], ["Ge", 0.258, 0.7085, 0.509], ["Y", 0.8229, 0.737, 0.8774], ["O", 0.1053, 0.2287, 0.5725], ["O", 0.2267, 0.8572, 0.7807], ["O", 0.2466, 0.1288, 0.2338], ["O", 0.4728, 0.2113, 0.245], ["Ge", 0.7444, 0.9319, 0.4649], ["O", 0.0449, 0.143, 0.0923], ["O", 0.312, 0.9317, 0.1297], ["Y", 0.0914, 0.6784, 0.0057], ["O", 0.2074, 0.4534, 0.2373], ["O", 0.6532, 0.0799, 0.9219], ["O", 0.4993, 0.2756, 0.02], ["O", 0.4722, 0.9245, 0.7356], ["Ge", 0.6422, 0.648, 0.6777], ["O", 0.313, 0.1708, 0.7021], ["O", 0.6719, 0.6231, 0.5348], ["O", 0.8484, 0.913, 0.8085], ["O", 0.2475, 0.6269, 0.3874], ["Y", 0.5885, 0.3535, 0.1732], ["O", 0.2296, 0.6947, 0.1402], ["O", 0.9828, 0.5547, 0.1146], ["Y", 0.8034, 0.6526, 0.3837], ["O", 0.9275, 0.4629, 0.6899], ["O", 0.3114, 0.3563, 0.5341], ["O", 0.01, 0.9175, 0.6264], ["O", 0.636, 0.8972, 0.3707], ["O", 0.4798, 0.5168, 0.0966], ["O", 0.7924, 0.0615, 0.4062]]}, "structure_after_r2scan": {"lattice_angstrom": [[11.511, 0.07, -0.119], [0.07, 12.126, 0.109], [-0.119, 0.109, 11.56]], "sites_fractional": [["O", 0.6748, 0.846, 0.0154], ["Y", 0.3809, 0.4848, 0.6628], ["O", 0.2512, 0.6349, 0.6539], ["O", 0.7367, 0.6195, 0.9994], ["Ge", 0.2984, 0.0396, 0.3598], ["Ge", 0.258, 0.271, 0.6733], ["Ge", 0.9512, 0.9861, 0.7226], ["Y", 0.3598, 0.559, 0.2433], ["Y", 0.0984, 0.7534, 0.6914], ["Y", 0.5974, 0.0862, 0.2924], ["O", 0.241, 0.2759, 0.0249], ["O", 0.749, 0.5944, 0.7309], ["O", 0.9658, 0.9604, 0.2482], ["O", 0.7052, 0.4976, 0.4074], ["O", 0.3571, 0.7927, 0.5124], ["O", 0.9228, 0.7766, 0.025], ["O", 0.7123, 0.7001, 0.2331], ["Y", 0.0219, 0.8747, 0.4154], ["O", 0.3074, 0.1334, 0.4736], ["O", 0.1085, 0.7358, 0.5042], ["O", 0.4909, 0.6342, 0.692], ["O", 0.8473, 0.8277, 0.4737], ["O", 0.6594, 0.9703, 0.5681], ["Y", 0.6592, 0.966, 0.7635], ["O", 0.7623, 0.0151, 0.1377], ["O", 0.5551, 0.1727, 0.4623], ["O", 0.1991, 0.5433, 0.9449], ["O", 0.725, 0.343, 0.7581], ["O", 0.463, 0.4179, 0.8144], ["O", 0.493, 0.4198, 0.3097], ["O", 0.8786, 0.1069, 0.6792], ["O", 0.4133, 0.7671, 0.9813], ["Y", 0.7244, 0.1663, 0.5532], ["Y", 0.8372, 0.3712, 0.3427], ["Y", 0.0686, 0.4734, 0.8323], ["Y", 0.1435, 0.2831, 0.1923], ["O", 0.6074, 0.1338, 0.6953], ["O", 0.2628, 0.0549, 0.9348], ["O", 0.0547, 0.0144, 0.8368], ["Y", 0.9641, 0.2734, 0.6609], ["O", 0.233, 0.3844, 0.7712], ["Y", 0.5038, 0.7943, 0.3917], ["Y", 0.4139, 0.2849, 0.4194], ["O", 0.1442, 0.8639, 0.0057], ["O", 0.9793, 0.274, 0.2735], ["O", 0.4482, 0.7401, 0.2129], ["O", 0.1829, 0.9489, 0.3546], ["Y", 0.5588, 0.2596, 0.8195], ["Ge", 0.5586, 0.4961, 0.4256], ["O", 0.6393, 0.7774, 0.7764], ["Y", 0.1133, 0.1851, 0.916], ["Y", 0.4173, 0.7825, 0.7846], ["Ge", 0.8067, 0.4602, 0.7661], ["O", 0.9342, 0.5199, 0.3761], ["O", 0.8747, 0.4793, 0.9068], ["Y", 0.0736, 0.5821, 0.2885], ["Y", 0.8836, 0.1275, 0.2218], ["O", 0.4381, 0.9803, 0.3773], ["Y", 0.4566, 0.0641, 0.5939], ["O", 0.5105, 0.4158, 0.5409], ["O", 0.7638, 0.4288, 0.1415], ["Y", 0.1297, 0.9832, 0.1587], ["Y", 0.3823, 0.1354, 0.0813], ["O", 0.5291, 0.0232, 0.1204], ["O", 0.0079, 0.6693, 0.8263], ["O", 0.8484, 0.288, 0.5102], ["Y", 0.349, 0.4224, 0.9615], ["Ge", 0.6488, 0.9889, 0.0392], ["O", 0.0035, 0.3057, 0.8458], ["O", 0.4756, 0.6137, 0.3997], ["Ge", 0.1855, 0.9422, 0.887], ["O", 0.7164, 0.2328, 0.2519], ["O", 0.9636, 0.7366, 0.2948], ["Y", 0.586, 0.6827, 0.0872], ["Ge", 0.34, 0.7966, 0.1127], ["Y", 0.8354, 0.8335, 0.1714], ["Ge", 0.837, 0.5187, 0.052], ["Ge", 0.2557, 0.6892, 0.5062], ["Y", 0.8221, 0.7369, 0.8756], ["O", 0.1351, 0.1916, 0.6852], ["O", 0.2317, 0.8465, 0.7867], ["O", 0.2486, 0.1252, 0.2359], ["O", 0.4629, 0.2144, 0.2377], ["Ge", 0.7435, 0.9295, 0.4526], ["O", 0.0447, 0.1373, 0.0899], ["O", 0.3152, 0.9317, 0.1481], ["Y", 0.0898, 0.6844, 0.0101], ["O", 0.2102, 0.4455, 0.2284], ["O", 0.6447, 0.0709, 0.9153], ["O", 0.4923, 0.2718, 0.0027], ["O", 0.4707, 0.9369, 0.729], ["Ge", 0.6327, 0.676, 0.6679], ["O", 0.3892, 0.202, 0.7096], ["O", 0.6528, 0.7111, 0.5239], ["O", 0.8474, 0.8983, 0.781], ["O", 0.2431, 0.596, 0.3956], ["Y", 0.5814, 0.3457, 0.156], ["O", 0.231, 0.6968, 0.1508], ["O", 0.9771, 0.5532, 0.1046], ["Y", 0.8056, 0.656, 0.3924], ["O", 0.9336, 0.4568, 0.6836], ["O", 0.2844, 0.3528, 0.5496], ["O", 0.0281, 0.9146, 0.6196], ["O", 0.6528, 0.8988, 0.3355], ["O", 0.4725, 0.5138, 0.0902], ["O", 0.795, 0.0605, 0.4042]]}, "run_times": ["r²SCAN and HSE06 on the channel's crystal in our DFT code (4 atoms): 11 s on 16 vCPUs (Intel Xeon).", "melt, quench and vibrations of the glass with PET-MAD, 6 runs (106 atoms): 1,936 to 2,156 s each on 4 vCPUs (AMD EPYC).", "r²SCAN relaxation of the glass in our DFT code, 6 runs (106 atoms): 194 to 884 s each on 16 vCPUs (Intel Xeon).", "levels of the glass in our DFT code, once with HSE06 and twice with dielectric-dependent PBE0, 6 runs (106 atoms): 244 to 779 s each on 16 vCPUs (AMD EPYC, Intel Xeon).", "melt and quench of the insulator on the channel with PET-MAD, 10 runs (283 atoms): 677 to 1,886 s each on 16 vCPUs (AMD EPYC, Intel Xeon).", "r²SCAN relaxation of the stack in our DFT code, 10 runs (373 atoms): 319 to 857 s each on 16 vCPUs (AMD EPYC, Intel Xeon)."]}